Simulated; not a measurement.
{"formula": "SrSm2Al2O7", "space_group": "I4/mmm", "property": "effective masses", "method": {"name": "r²SCAN without spin–orbit coupling or phonons, as the bare bands' conductivity masses, averaged over each edge's carriers at 300 K", "program": "Our DFT code and BoltzTraP2 26.3.1", "known_error": "We have no test with 4f electrons in the core, and in our tests against HSE06 with spin–orbit coupling, r²SCAN's mean masses were 8% off for the electrons of 12 semiconductors and 13% off for the holes of nine, which were mostly too light."}, "notes": ["A carrier's mass is the harmonic mean over directions.", "The distance to the next band is the least at one k-point, among the states within 0.1 eV of the edge.", "Real 4f levels, which are left out, can lie within the gap, and then take the place of a band edge.", "Values are capped at 50 mₑ. A heavier mass is only rough, and the interpolation's noise can make it far too light.", "Coordinates of k are in the reciprocal axes of the conventional cell.", "The remaining notes are on the crystal's structure and ground state.", "Sm is calculated as trivalent, with its 4f electrons held in the core, so their moment and levels are left out. Its PAW file is pslibrary's, regenerated with an added f projector that was set by agreement with VASP.", "The gap in r²SCAN is usually too narrow, but the 4f levels that are left out, above all Pr's and Tb's, can really lie inside a wide gap, and make the real one narrower still."], "structure": {"cell": {"a": 3.71, "c": 19.926}, "sites": [["Sr", "2a", 0, 0, 0], ["Sm", "4e", 0, 0, 0.1811], ["Al", "4e", 0, 0, 0.4065], ["O", "2b", 0, 0, 0.5], ["O", "4e", 0, 0, 0.2973], ["O", "8g", 0, 0.5, 0.103]], "relaxed_in": "r²SCAN", "starting_structure": "a calculated one from the Open Quantum Materials Database"}, "values": {"electron_mass_mₑ": 0.61, "electron_masses_by_direction_mₑ": {"in the ab plane": 0.56, "along c": 0.74}, "electron_density_of_states_mass_mₑ": 0.6, "effective_density_of_conduction_states_at_300_K_per_cm3": 1.2e+19, "conduction_bottom_at": "zone-boundary point k = (0, 0, 1)", "distance_to_the_next_conduction_band_eV": 1.35, "hole_mass_mₑ": 1.5, "hole_masses_by_direction_mₑ": {"in the ab plane": 0.98, "along c": "over 50"}, "hole_density_of_states_mass_mₑ": 3.3, "effective_density_of_valence_states_at_300_K_per_cm3": 1.5e+20, "valence_top_at": "zone-boundary point k = (0.5, 0.5, 0.5)", "distance_to_the_next_valence_band_eV": 0.0}, "ground_state": {"method": "r²SCAN", "program": "our DFT code", "energy_above_hull_meV_per_atom": 0, "magnetic_order_without_4f_moments": "none"}, "notes_on_the_results": {"notes": ["Holes, whose edge lies at the zone-boundary point k = (0.5, 0.5, 0.5): 0.98 mₑ in the ab plane and over 54 along c, with a harmonic mean of 1.45. Their density-of-states mass, with all bands and valleys, is 3.28 mₑ. At the edge's own wavevector, the next band lies 0.02 eV lower. Among the states within 0.1 eV of the edge, that vertical distance falls to zero."]}, "run_times": {"this_property": ["Our DFT code, r²SCAN single point with band energies, 3 runs (12 atoms, 72 k-points): from 6 s (bands at 11 k-points) to 8 s (bands at 60 k-points) on 4 vCPUs (AMD EPYC), summing to 20 s.", "Our DFT code, r²SCAN single point with band energies, 4 runs (12 atoms, 72 k-points): from 5 s (bands at 162 k-points) to 9 s (bands at 320 k-points) on 16 vCPUs (AMD EPYC), summing to 30 s.", "BoltzTraP2, band interpolation and Boltzmann transport (12 atoms, 5 bands, 364 irreducible k-points): 24 s on 4 vCPUs (Intel Xeon).", "Together these used 11 vCPU-minutes."]}}